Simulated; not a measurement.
{"formula": "LiCoInF6", "space_group": "P4_2nm", "property": "electric field gradients and quadrupole couplings", "method": {"name": "r²SCAN+U (U = 2.3 eV on Co)", "program": "dft", "known_error": "In our tests on 74 crystals, none a known magnet or with a U, 83 quadrupole couplings lay typically 10% from the measured ones, but small ones can be far off, and in four salts with nearly degenerate d orbitals Fe's Mössbauer splittings were mostly 1.6 to 3 times too large."}, "notes": ["The gradients are for atoms at rest. Vzz is the tensor's principal value of largest size. A coupling is the size of eQVzz/h, for the isotope's tabulated quadrupole moment Q (Stone, IAEA, INDC(NDS)-0833, 2021). A site's number counts its element's sites in the structure's order.", "Spin–orbit coupling is left out, which can move the gradients at and beside In. In our tests it moved some heavy elements' by next to nothing, and Bi's in Bi₂Se₃ by over half.", "The gradients are those of the magnetic state, whose order, uneven filling of the orbitals or slight distortion can give a site a gradient or an asymmetry that the structure's symmetry forbids. Where it makes a site's atoms differ, the largest is given. An NQR line leaves out the hyperfine field of that order, which would split it.", "The remaining notes are on the crystal's structure and ground state.", "In our tests on five chlorides and bromides, the gap in r²SCAN with a U was up to 1.5 eV too narrow. We have tested no fluoride, whose gap may be several eV too narrow.", "r²SCAN+U can choose the wrong magnetic order, or give one to a crystal that really has none."], "caution": "The crystal's structure or ground state is in some doubt; see the notes after the results.", "structure": {"cell": {"a": 4.759, "c": 9.519}, "sites": [["Li", "2a", 0, 0, 0], ["Co", "2a", 0, 0, 0.331], ["In", "2a", 0, 0, 0.6648], ["F", "4c", 0.1915, 0.1915, 0.1639], ["F", "4c", 0.1982, 0.1982, 0.4961], ["F", "4c", 0.1993, 0.1993, 0.8325]], "relaxed_in": "r²SCAN+U (U = 2.3 eV on Co)", "starting_structure": "a calculated one from the Alexandria database"}, "values": {"sites": {"Li": {"Vzz_1e21_V_per_m2": -0.045, "asymmetry": 0.02, "isotope": "7Li", "quadrupole_coupling_size_MHz": 0.043, "highest_NQR_line_MHz": 0.022}, "Co": {"Vzz_1e21_V_per_m2": -9.88, "asymmetry": 0.13, "isotope": "59Co", "quadrupole_coupling_size_MHz": 100, "highest_NQR_line_MHz": 21.5}, "In": {"Vzz_1e21_V_per_m2": 5.17, "asymmetry": 0.66, "Vzz_axis": "at right angles to c", "isotope": "115In", "quadrupole_coupling_size_MHz": 96.6, "highest_NQR_line_MHz": 15.5}, "F1": {"Vzz_1e21_V_per_m2": 7.99, "asymmetry": 0.65}, "F2": {"Vzz_1e21_V_per_m2": -7.62, "asymmetry": 0.64}, "F3": {"Vzz_1e21_V_per_m2": 8.09, "asymmetry": 0.66}}}, "ground_state": {"method": "r²SCAN+U", "program": "dft", "energy_above_hull_meV_per_atom": 7, "magnetic_order": "antiferromagnetic", "kind_of_order_is_decided_in_this_method": false}, "notes_on_the_results": {"notes": ["By Löwdin's projections, In's p orbital along the axis of Vzz holds 0.31 electrons, and the two across it 0.33 each on average. These counts move charge from anions to cations, so they compare only between sites with like neighbours, and to about 0.03 electron. In our tests an imbalance of under 0.2 electron followed the gradient poorly.", "The remaining notes are on the crystal's structure and ground state.", "The magnetic order is undecided, since the lowest states are too close to rank with confidence.", "The gap depends on the order: in r²SCAN+U and on the same k-points, another state, with a net moment of 3.0 μB per formula unit, has a gap that is 0.10 eV narrower.", "The electrons with a U may settle in several states, and this is the lowest that a search found in this cell."]}, "run_times": {"this_property": ["r²SCAN+U single point with electric field gradients (36 atoms, 96 k-points, spin-polarised): 2.4 min on 16 vCPUs (Intel Xeon).", "r²SCAN+U single point (36 atoms, 96 k-points, spin-polarised): 89 s on 16 vCPUs (Intel Xeon).", "Together these used 62 vCPU-minutes."]}}